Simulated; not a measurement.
{"formula": "AgZnIn4", "space_group": "P4/mmm", "property": "electric field gradients and quadrupole couplings", "method": {"name": "r²SCAN", "program": "dft", "known_error": "In our tests on 74 crystals, 83 quadrupole couplings of various elements lay typically 10% from the measured ones, and within 25% four times in five, though small ones can be far off."}, "notes": ["The gradients are for atoms at rest. Vzz is the tensor's principal value of largest size. A coupling is the size of eQVzz/h, for the isotope's tabulated quadrupole moment Q (Stone, IAEA, INDC(NDS)-0833, 2021).", "Spin–orbit coupling is left out, which can move the gradients at and beside In. In our tests it moved some heavy elements' by next to nothing, and Bi's in Bi₂Se₃ by over half."], "caution": "Some of these results are doubtful; see the notes after them.", "values": {"sites": {"Ag": {"Vzz_1e21_V_per_m2": -0.78, "asymmetry": 0.0}, "Zn": {"Vzz_1e21_V_per_m2": null}, "In": {"Vzz_1e21_V_per_m2": 0.54, "asymmetry": 0.82, "Vzz_axis": "along c", "isotope": "115In", "quadrupole_coupling_size_MHz": 10.1, "highest_NQR_line_MHz": 1.59}}}, "structure": {"cell": {"a": 4.619, "c": 6.653}, "sites": [["Ag", "1a", 0, 0, 0], ["Zn", "1d", 0.5, 0.5, 0.5], ["In", "4i", 0, 0.5, 0.2537]], "relaxed_in": "r²SCAN", "starting_structure": "a guess, made by putting other elements into another crystal's structure, and relaxing or resizing it with learned potentials"}, "ground_state": {"method": "r²SCAN", "program": "dft", "energy_above_hull_meV_per_atom": 0, "magnetic_order": "none"}, "notes_on_the_results": {"notes": ["In 10²¹ V/m², Vzz comes out as +0.21 (asymmetry 0.00) at Zn. That isn't given as a value, since it changes much with the k-points.", "At In, a coarser mesh of k-points changes the gradient by 16%.", "By Löwdin's projections, In's p orbital along the axis of Vzz holds 0.70 electrons, and the two across it 0.71 each on average. These counts move charge from anions to cations, so they compare only between sites with like neighbours, and to about 0.03 electron. In our tests an imbalance of under 0.2 electron followed the gradient poorly.", "At Ag, a coarser mesh of k-points may change the gradient by up to a quarter, or by 0.04 × 10²¹ V/m² where it is small.", "Where the asymmetry is near 1, Vzz's sign and axis say little."]}, "run_times": {"this_property": ["r²SCAN single point with electric field gradients (6 atoms, 2,704 k-points): 11 s on 16 vCPUs (AMD EPYC).", "r²SCAN single point with electric field gradients (6 atoms, 1,372 k-points): 26 s on 4 vCPUs (AMD EPYC).", "r²SCAN single point (6 atoms, 640 k-points): 18 s on 4 vCPUs (AMD EPYC).", "Together these used 5.9 vCPU-minutes."]}}